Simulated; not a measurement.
{"formula": "TaPd3", "space_group": "I4/mmm", "property": "electric field gradients and quadrupole couplings", "method": {"name": "r²SCAN", "program": "dft", "known_error": "In our tests on 74 crystals, 83 quadrupole couplings of various elements lay typically 10% from the measured ones, and within 25% four times in five, though small ones can be far off."}, "notes": ["The gradients are for atoms at rest. Vzz is the tensor's principal value of largest size. A coupling is the size of eQVzz/h, for the isotope's tabulated quadrupole moment Q (Stone, IAEA, INDC(NDS)-0833, 2021). A site's number counts its element's sites in the structure's order.", "Spin–orbit coupling is left out, which can move the gradients at and beside Ta. In our tests it moved some heavy elements' by next to nothing, and Bi's in Bi₂Se₃ by over half."], "caution": "Some of these results are doubtful; see the notes after them.", "structure": {"cell": {"a": 3.894, "c": 8.007}, "sites": [["Ta", "2a", 0, 0, 0], ["Pd", "2b", 0, 0, 0.5], ["Pd", "4d", 0, 0.5, 0.25]], "relaxed_in": "r²SCAN", "starting_structure": "a measured one from the Crystallography Open Database"}, "values": {"sites": {"Ta": {"Vzz_1e21_V_per_m2": -7.19, "asymmetry": 0.0, "Vzz_axis": "along c", "isotope": "181Ta", "quadrupole_coupling_size_MHz": 551, "highest_NQR_line_MHz": 118}, "Pd1": {"Vzz_1e21_V_per_m2": null}, "Pd2": {"Vzz_1e21_V_per_m2": null}}}, "ground_state": {"method": "r²SCAN", "program": "dft", "energy_above_hull_meV_per_atom": 0, "magnetic_order": "none"}, "notes_on_the_results": {"notes": ["In 10²¹ V/m², Vzz comes out as −12.4 (asymmetry 0.00) at Pd1 and +1.07 (asymmetry 0.00) at Pd2. That isn't given as a value, since it's what is left of large parts that cancel, on which our codes have disagreed.", "By Löwdin's projections, Ta's d orbitals hold 3.76 electrons, and dxy + dx²−y² − (dxz + dyz)/2 − dz² is −0.09, with z along the axis of Vzz. These counts move charge from anions to cations, so they compare only between sites with like neighbours, and to about 0.03 electron. A positive imbalance makes Vzz more positive, but uneven p orbitals, which aren't counted, often outweigh it."]}, "run_times": {"this_property": ["r²SCAN single point with electric field gradients (4 atoms, 16,000 k-points): 20 s on 16 vCPUs (AMD EPYC).", "r²SCAN single point with electric field gradients (4 atoms, 6,615 k-points): 32 s on 4 vCPUs (Intel Xeon).", "r²SCAN single point (4 atoms, 3,456 k-points): 39 s on 4 vCPUs (Intel Xeon).", "Together these used 10 vCPU-minutes."]}}